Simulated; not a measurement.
{"property": "migration barrier, by several methods", "host": "Si2N2O", "host_structure": "orthorhombic", "defect": "interstitial Al", "charge": 1, "unpaired_electrons": 0, "definition": "The highest point of the lowest path that was found on which the guest can travel without end in at least one direction, counted from the defect's lowest form (a form is a relaxed local minimum), at a fixed charge and spin. As for diffusion in equilibrium, the path needn't pass through that form, though a guest that starts there has to get out of it first. The guest may take a host atom's site while that atom stays beside it (within 3.3 Å for the lowest form, unless the path has a lower one, and about 4.7 Å on the way, or 0.3 Å more in the larger cell). It leaves out the energy to form the defect, and any trapping at others. That path is r²SCAN's, for travel along [0 0 1]. A rough first look in r²SCAN tried the charges +3 and +1. This one was taken as the lowest of those over part of the gap. It needn't be the stable one at a given Fermi level.", "in_every_method": "The structures are r²SCAN's, in fixed supercells on the host's r²SCAN lattice, and the other methods' values are at those. A method shares the doubts of those that it builds on. There is no zero-point, thermal or spin–orbit term, and the two functionals have no added dispersion term. The values are for supercells with no spin polarisation, and a state with opposite moments on two parts of the defect can be lower. A charged cell has a uniform background, and no correction, which would nearly cancel in a barrier.", "check_against_measurements": "The only measured barriers of interstitials in oxides were of H, Li and He in TiO₂, SnO₂ and In₂O₃. The methods agreed far better with each other than with those. The search can miss a lower form or path, which no later method would mend, and a measured barrier can include trapping or be along a harder direction.", "methods": [{"method": "r²SCAN", "program": "dft", "how": "Plane-wave PAW DFT, on the host's r²SCAN lattice, with the supercell fixed and all atoms free. Forms were relaxed from many starts and joined by climbing-image elastic bands, in r²SCAN at 420 eV, in 80 sites with one mean-value k-point. The search then went on from its low forms and hops in 240 sites with the Γ point. In all it took 115 relaxations and 106 bands in r²SCAN. r²SCAN's barrier is from single points on the deciding structures, at 520 eV with one mean-value k-point. Those runs were made earlier, and aren't among the times below.", "known_error": "It missed 5 measured barriers in oxides by 0.42 eV on average (at worst 1.16 too low).", "barrier_eV": 0.71}, {"method": "HSE06", "program": "dft", "how": "r²SCAN's value, plus the change from r²SCAN to HSE06 in self-consistent single points, in 80 sites at 520 eV with one mean-value k-point.", "known_error": "It missed 5 measured barriers in oxides by 0.44 eV on average (at worst 1.17 too low).", "barrier_eV": 0.56}, {"method": "RPA+ on r²SCAN's orbitals", "program": "dft", "how": "r²SCAN's value, plus the change from r²SCAN to exact exchange with random-phase correlation and a local short-range correction, evaluated once on r²SCAN's orbitals. That is for the whole cell of 80 sites at 500 eV, without the cores' correlation, at the one k-point (½, ½, 0).", "known_error": "It missed 5 measured barriers in oxides by 0.47 eV on average (at worst 1.16 too low). Another k-point moved its change by up to 0.24 eV in a test with a small gap, and by 0.03 or less in four others.", "barrier_eV": 0.61, "each_run_with_its_scf": ["9.0 minutes on 32 vCPUs, with 16 GiB", "8.1 minutes on 32 vCPUs, with 16 GiB"]}, {"method": "RPA+ on HSE06's orbitals", "program": "dft", "how": "HSE06's value, plus the change from HSE06 to exact exchange with random-phase correlation and a local short-range correction, evaluated once on HSE06's orbitals. That is for the whole cell of 80 sites at 500 eV, without the cores' correlation, at the one k-point (½, ½, 0).", "known_error": "It missed 5 measured barriers in oxides by 0.47 eV on average (at worst 1.16 too low). Other k-points moved its change by up to 0.05 eV in five hops in Si and Ge.", "barrier_eV": 0.63, "each_run_with_its_scf": ["10.9 minutes on 32 vCPUs, with 24 GiB", "11.3 minutes on 32 vCPUs, with 24 GiB"]}, {"method": "CCSD(T) embedded in RPA+", "program": "dft", "how": "The value in RPA+ on HSE06's orbitals, plus the change when coupled cluster with singles, doubles and perturbative triples replaces it for 58 electrons on and around 1 Al, 1 Si, 5 N and 2 O, in the same cell and at the same k-point. It keeps about 8 to 11 virtual natural orbitals for each occupied one, with an MP2 correction for more. The rest of the crystal stays in RPA+.", "known_error": "It missed 5 measured barriers in oxides by 0.46 eV on average (at worst 1.13 too low). A larger region or more virtual orbitals moved it by up to 0.03 eV in five simple closed-shell hops.", "barrier_eV": 0.62, "each_run_with_its_scf_and_rpa": ["30.4 minutes on 32 vCPUs, with 38 GiB", "31.2 minutes on 32 vCPUs, with 37 GiB"]}], "warnings_in_those_runs": {"correlation_precision": "With these settings, the correlated method runs partly below double precision."}, "structures": {"about": "r²SCAN's places in the smaller cell, in Å, of the atoms near the change, at the minimum and then at the saddle, where like atoms are paired by nearness. The saddle needn't lie beside the minimum, so the arrows needn't show a single hop, and an atom's periodic image may be nearer to the guest than the place that is shown. A star marks CCSD(T)'s region.", "unit_cell_ang": [[8.884, 0.0, 0.0], [0.0, 5.501, 0.0], [0.0, 0.0, 4.856]], "supercell_ang": [[8.884, -5.501, 0.0], [8.884, 5.501, 0.0], [0.0, -5.501, 9.712]], "atoms": ["Al* 0.00 0.00 0.00 → 1.66 2.04 -0.72", "Si* 1.53 0.94 1.99 → 0.01 -0.08 0.14", "N* -0.15 -0.05 1.87 → -0.31 -0.16 1.79", "N* -0.24 -1.60 -0.70 → -0.30 -1.53 -0.67", "O* 1.74 0.49 0.25 → 1.66 0.24 -0.09", "N* -0.96 1.31 -0.71 → -0.75 1.25 -0.65", "N* 3.70 -0.16 1.78 → 3.64 -0.16 1.79", "N* 4.21 1.26 -0.68 → 4.09 1.25 -0.65", "O* 1.66 3.49 -2.58 → 1.66 3.82 -2.73", "O 1.66 3.69 2.23 → 1.66 3.51 2.29", "O 1.66 0.29 4.71 → 1.66 0.38 4.72", "Si 3.37 0.01 0.09 → 3.32 -0.08 0.14", "O 1.69 -1.86 2.29 → 1.66 -1.96 2.25", "N -0.27 4.00 -0.66 → -0.33 4.03 -0.69", "N 3.60 4.00 -0.66 → 3.66 4.03 -0.69", "Si -1.24 1.14 2.57 → -1.22 1.11 2.53", "N -0.79 2.61 1.76 → -0.82 2.61 1.76", "Si 0.10 -1.66 2.56 → 0.09 -1.66 2.54", "Si 0.08 -1.67 -2.36 → 0.09 -1.66 -2.34", "Si -1.26 1.12 -2.36 → -1.16 1.11 -2.34", "Si -1.19 -2.77 0.07 → -1.21 -2.78 0.11", "Si 0.09 3.84 -2.33 → 0.07 3.92 -2.38", "Si 3.23 3.85 -2.33 → 3.26 3.92 -2.37", "Si -1.24 2.79 0.07 → -1.22 2.78 0.10", "Si 4.55 2.78 0.09 → 4.54 2.77 0.10", "N 4.12 2.60 1.76 → 4.15 2.61 1.76", "N -0.29 -0.13 -3.08 → -0.24 -0.14 -3.08", "Si 4.58 1.13 2.56 → 4.55 1.11 2.53", "Si 3.29 -1.67 2.55 → 3.23 -1.66 2.54", "N -0.83 1.26 4.22 → -0.84 1.27 4.18"]}, "run_times": ["r²SCAN single point, in the DFT code, 2 runs (81 atoms): 8 to 9 s each on 16 vCPUs (AMD EPYC).", "HSE06 single point, in the DFT code, 2 runs (81 atoms): 34 to 36 s each on 16 vCPUs (AMD EPYC).", "RPA+ single point on r²SCAN's orbitals, in the DFT code, 2 runs (81 atoms): 489 to 543 s each on 32 vCPUs (AMD EPYC).", "RPA+ single point on HSE06's orbitals, in the DFT code, 2 runs (81 atoms): 657 to 683 s each on 32 vCPUs (AMD EPYC).", "CCSD(T) within RPA+ single point on HSE06's orbitals, in the DFT code, 2 runs (81 atoms): 1,827 to 1,873 s each on 32 vCPUs (AMD EPYC)."]}